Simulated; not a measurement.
{"material": "A free film of tetragonal (P4₂/nmc) Hf0.5Zr0.5O2 with (112) faces, 8 layers of cations thick, at its crystal's own lattice, with 1 × (O replaced by 2 Cl) on each face of the cell", "series": ["A free film of tetragonal (P4₂/nmc) Hf0.5Zr0.5O2 with (112) faces, 8 layers of cations thick, at its crystal's own lattice, with both faces ended alike. What changes is the ending.", "A free film of a compound in the phase tetragonal (P4₂/nmc) with (112) faces, 8 layers of cations thick, at its crystal's own lattice, with 1 × (O replaced by 2 Cl) on each face of the cell. What changes is the compound.", "A free film of Hf0.5Zr0.5O2 with faces that come from the fluorite cube's {110}, 8 layers of cations thick, at its crystal's own lattice, with 1 × (O replaced by 2 Cl) on each face of the cell. What changes is the phase and its face."], "method": "Plane-wave PAW DFT in VASP 6.6.1, with static nuclei and a 600 eV cutoff, on a neutral periodic film of Hf8Zr8O30Cl4 with 14 Å of vacuum and a dipole correction. It was cut from the crystal's r²SCAN+rVV10 structure (indexed on a cell of 3.580, 3.580 and 5.181 Å at 90.0°, 90.0° and 90.0°), with a face of 5.062 × 7.243 Å at 90.0°. Hf and Zr fill alternate planes, which cross the film. Energies are on a 2×1 k-mesh that is shifted off Γ. Levels are on a 2×2 one with Γ, which can miss a band's edge, and so are HSE06's energies, as differences from r²SCAN+rVV10's. One-shot HSE06 is HSE06's energy and levels on r²SCAN+rVV10's orbitals, without self-consistency. There is no vibrational energy, substrate or electrode. The learned potential PET-MAD, with an electrostatic term of ours, relaxed 429 arrangements of a face on 1 cut of the crystal, with the inside held, and then 54 whole films. It also relaxed 8 starts made from the forms that like films take at another thickness or strain, in a smaller cell or in a like compound, or from its own with Hf and Zr exchanged. This film comes from such a start. With steps from PET-MAD, r²SCAN+rVV10 relaxed 6 structures, and this is the lowest that keeps the phase. The others ended +0.22, -0.63, -0.70, -0.70 and -0.70 eV from it. One that only DFT keeps may have little or no barrier against leaving its phase. No larger cell was searched, and no other phase unless this film or a like one fell into it. Every atom was free, with no symmetry. The other functionals' values are single points on that structure and on its crystal's. By our own marks, a film keeps its phase if at most a twentieth of its middle layers' bonds break, as few are new, and as vectors they lie within 0.3 Å of the crystal's on average, and keep 40% of the differences between their lengths. A bond that moves by over 1.2 Å counts as broken.", "known_errors": ["We have no measured energy for this sort of ending.", "The crystals' ionisation energies in HSE06, one-shot or self-consistent, against 9 from photoemission on oxides and GaN: 7% off on average (our mark is 10%), and 3 are too large in size; the changes between them are 71% off (mark 50%), and 24 of 27 go the right way. This missed our marks.", "A search with twice the effort, from another seed, found a lower form, by over 0.02 J/m², in 3 of 34 films with an ending or moved ions that keep their phase. The largest gain was 0.09 J/m², or 8% of their mean surface energy.", "The records give the forms so found, but a film with no such start may have missed as much.", "In PBEsol, Quantum ESPRESSO's energies for each area differ from VASP's by 1.1% on average, in 82 of our bare films.", "On average over the 306 of our bare Hf0.5Zr0.5O2 films that had both, one-shot HSE06 differs from self-consistent HSE06 by 0.2% in the energy for each area, +0.05 eV (+0.6%) in the ionisation energy and +0.13 eV (+2.4%) in the gap."], "doubts": ["Some of these results are doubtful; see the notes after them."], "thickness_at_the_crystal's_density_nm": 1.45, "r²SCAN+rVV10_phase": "Of the 96 bonds that its middle has as cut, it has broken 4, and it has made 0 new. As vectors they lie 0.22 Å from the crystal's, and have 105% of the differences between their lengths. The coordination there is 6.5. So it keeps its phase. It is only metastable, as another film that was found lies 0.70 eV a cell (44 meV per cation) lower in r²SCAN+rVV10, at the same lattice. Of the 96 bonds that that one's middle has as cut, it has broken 12, and it has made 0 new. As vectors they lie 0.49 Å from the crystal's, and have 120% of the differences between their lengths. The coordination there is 6.8. So it has left its phase, as it was cut. Of the compound's crystals that we calculated, each turned and strained to fit, the nearest to its middle is polar orthorhombic (Pca2₁), with the atoms a root-mean-square 0.11 Å off, and the next is tetragonal (P4₂/nmc), at 0.38 Å.", "energies": {"about": "The film's energy over that of its crystal and the gases, for the area of its two faces, so it's their mean. The cell takes up 4 HCl and gives off 2 H2O, as free molecules at 0 K.", "surface_energy_J_per_m2": {"r²SCAN+rVV10": 0.699, "r²SCAN": 0.53, "PBEsol": 0.507, "LDA": 0.653, "one-shot HSE06": 0.419, "spread_as_percent_of_the_main_value": 40}, "the_compound's_usual_phase": "monoclinic (P2₁/c)", "the_film's_energy_over_that_phase's_crystal_and_the_gases_meV_per_cation": {"r²SCAN+rVV10": 294.9, "r²SCAN": 265.6, "PBEsol": 251.6, "LDA": 271.5, "one-shot HSE06": 245.9}, "its_own_crystal's_part_of_that_meV_per_cation": {"r²SCAN+rVV10": 94.9, "r²SCAN": 114.1, "PBEsol": 106.6, "LDA": 84.7, "one-shot HSE06": 125.9}, "coverage": "2.73 × (O replaced by 2 Cl) per nm²", "energy_of_the_change_from_the_bare_film_eV": {"for": "each (O replaced by 2 Cl)", "r²SCAN+rVV10": -2.461, "r²SCAN": -2.278, "PBEsol": -2.083, "LDA": -2.248, "one-shot HSE06": -2.224, "methods_agree_on_the_sign": "yes"}}, "r²SCAN+rVV10_stress": {"about": "The film's stress beyond its crystal's, as the mean of its two faces. It's positive where a face would shrink, and x is along the cell's first axis.", "surface_stress_N_per_m": {"xx": -1.96, "yy": 2.07, "xy": -0.95}}, "levels_eV": {"the_top's_vacuum_over_the_bottom's": {"r²SCAN+rVV10": 0.11, "r²SCAN": 0.11, "PBEsol": 0.09, "LDA": 0.1}, "about_the_edges": "Against the vacuum beside each face. The film's own edges are its last filled and first empty levels, wherever in the film they lie. The crystal's edges are those of the bulk, placed by the mean potential at the middle layers' cations, so they leave out surface states and confinement.", "the_film's_own_edges": {"r²SCAN+rVV10": {"top": {"ionisation_energy": 8.36, "electron_affinity": 4.41}, "bottom": {"ionisation_energy": 8.25, "electron_affinity": 4.31}, "gap": 3.95}, "one-shot HSE06": {"top": {"ionisation_energy": 9.01, "electron_affinity": 3.9}, "bottom": {"ionisation_energy": 8.91, "electron_affinity": 3.79}, "gap": 5.11}}, "the_crystal's_edges": {"r²SCAN+rVV10": {"top": {"ionisation_energy": 9.32, "electron_affinity": 4.5}, "bottom": {"ionisation_energy": 9.21, "electron_affinity": 4.39}, "gap": 4.82}, "one-shot HSE06": {"top": {"ionisation_energy": 10.02, "electron_affinity": 3.98}, "bottom": {"ionisation_energy": 9.91, "electron_affinity": 3.88}, "gap": 6.04}}}, "r²SCAN+rVV10_structure": {"about": "Coordinations are Hoppe's effective ones, with their weighted bond lengths. An anion's charge is Bader's, with its hydrogens'. A face's anions are those down to 1.2 Å under its outer layer of cations.", "space_group_within_0.05_A": "P1", "its_cut_leaves_two_like_faces": true, "the_crystal": {"coordination": 6.7, "bond_A": 2.15, "bader_charge_e": 2.68, "anions": ["8 O on 4 cations at 2.22 Å, -1.34 e"]}, "layers_of_cations_from_the_top": {"coordination": [5.8, 6.0, 6.5, 6.4, 6.4, 6.6, 6.1, 5.8], "bond_A": [2.17, 2.114, 2.137, 2.136, 2.132, 2.149, 2.116, 2.17], "bader_charge_e": [2.61, 2.66, 2.68, 2.68, 2.67, 2.68, 2.66, 2.61]}, "spacings_between_them_A": [1.61, 1.973, 1.761, 1.876, 1.764, 1.927, 1.627], "their_changes_from_the_crystal's_percent": [-11.0, 9.0, -2.7, 3.6, -2.5, 6.4, -10.1], "each_face's_anions_and_any_foreign_ones_inside": {"top": ["2 Cl on 1 cation at 2.41 Å, -0.65 e", "4 O on 3 cations at 2.10 Å, -1.30 e"], "bottom": ["2 Cl on 1 cation at 2.41 Å, -0.66 e", "3 O on 3 cations at 2.08 Å, -1.29 e"]}, "cell_A": [[5.062, 0.0, 0.0], [0.0, 7.243, 0.0], [0.0, 0.0, 31.4]], "fractional_positions": {"Cl": "0.9794 0.3357 0.7775; 0.3176 0.7005 0.7366; 0.1693 0.1739 0.2598; 0.4889 0.5471 0.2225", "O": "0.7311 0.0785 0.7057; 0.2101 0.0750 0.6962; 0.8139 0.5798 0.6898; 0.2883 0.3754 0.6609; 0.2314 0.8010 0.6426; 0.7297 0.8664 0.6402; 0.7725 0.2942 0.6382; 0.3000 0.1212 0.5935; 0.7829 0.5870 0.5914; 0.2807 0.5423 0.5819; 0.8222 0.0617 0.5713; 0.2924 0.8411 0.5374; 0.7561 0.3527 0.5322; 0.7799 0.7835 0.5223; 0.2543 0.2972 0.5215; 0.2430 0.5945 0.4755; 0.7307 0.0906 0.4737; 0.7386 0.5354 0.4637; 0.2246 0.0365 0.4629; 0.6842 0.8239 0.4223; 0.2102 0.3362 0.4156; 0.7076 0.2935 0.4057; 0.2023 0.7734 0.4044; 0.7410 0.5823 0.3587; 0.7695 0.0258 0.3560; 0.2668 0.0879 0.3548; 0.2288 0.5041 0.3394; 0.6912 0.3082 0.3066; 0.2934 0.8069 0.3026; 0.7692 0.8026 0.2917", "Zr": "0.9742 0.3110 0.7025; 0.5289 0.5858 0.6428; 0.0130 0.8198 0.5849; 0.5135 0.0748 0.5300; 0.9913 0.3108 0.4711; 0.4857 0.5582 0.4124; 0.0139 0.7953 0.3464; 0.5340 0.0357 0.3014", "Hf": "0.9687 0.8506 0.6942; 0.4847 0.0949 0.6514; 0.0059 0.3245 0.5836; 0.5001 0.5753 0.5264; 0.9775 0.8109 0.4658; 0.4794 0.0613 0.4121; 0.9660 0.3001 0.3553; 0.5279 0.5720 0.2967"}}, "notes_on_the_results": {"doubts": ["Any faces with which it leaves its phase are passed over, so its faces needn't be those that it has at other thicknesses.", "No barrier towards the lower film was calculated, so this one may only rest on a shoulder on the way there.", "The bare film leaves this phase, so the energy of the change from it includes that, and is only rough. "]}, "run_times": ["a crystal's r²SCAN+rVV10 relaxation in VASP, with steps from PET-MAD, 5 runs (12 to 24 atoms): 246 to 776 s each on 16 vCPUs (AMD EPYC, Intel Xeon).", "a search of the faces with the learned potential PET-MAD, 5 runs (48 to 50 atoms): 229 to 464 s each on 16 vCPUs (AMD EPYC, Intel Xeon).", "a film's r²SCAN+rVV10 relaxation in VASP, with steps from PET-MAD, 21 runs (48 to 50 atoms): 244 to 2,304 s each on 16 vCPUs (AMD EPYC, Intel Xeon).", "relaxations with the learned potential PET-MAD, 6 runs (48 to 50 atoms): 47 to 135 s each on 8 vCPUs (AMD EPYC, Intel Xeon).", "a film's single points in VASP, in r²SCAN+rVV10, r²SCAN, PBEsol and the LDA, with Bader's charges by critic2, 2 runs (48 to 50 atoms): 567 to 635 s each on 16 vCPUs (AMD EPYC, Intel Xeon).", "a film's one-shot HSE06 single point in VASP, after one in r²SCAN+rVV10, 2 runs (48 to 50 atoms): 899 to 950 s each on 16 vCPUs (AMD EPYC, Intel Xeon).", "a crystal's single points in VASP, in r²SCAN+rVV10, r²SCAN, PBEsol and the LDA, with Bader's charges by critic2 (12 atoms): 160 s on 8 vCPUs (Intel Xeon).", "a crystal's one-shot HSE06 single point in VASP, after one in r²SCAN+rVV10, 3 runs (12 atoms): 203 to 254 s each on 8 vCPUs (AMD EPYC).", "a crystal's single points in VASP, in r²SCAN+rVV10, r²SCAN, PBEsol and the LDA, with Bader's charges by critic2, 2 runs (12 atoms): 192 to 322 s each on 16 vCPUs (AMD EPYC).", "a film's HSE06 single point in VASP, after one in r²SCAN+rVV10 (48 atoms): 4,397 s on 32 vCPUs (AMD EPYC).", "a crystal's HSE06 single point in VASP, after one in r²SCAN+rVV10 (12 atoms): 899 s on 32 vCPUs (AMD EPYC).", "a molecule's r²SCAN+rVV10 relaxation in VASP, and its single points in the other functionals, 2 runs (2 to 3 atoms): 239 to 457 s each on 16 vCPUs (AMD EPYC)."]}